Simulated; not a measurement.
{"formula": "KNaTaCl6", "space_group": "P-31c", "property": "refractive index and optical absorption", "method": {"name": "r²SCAN+rVV10 by independent particles, moved to HSE06's gap, without excitons, local fields, phonons or spin–orbit coupling", "program": "dft", "known_error": "We have no test on magnets, and in our tests on 54 other crystals with direct gaps over 1.2 eV, it missed the refractive index measured below the gap by 3% on average."}, "notes": ["Spin–orbit coupling, which is left out, may change the gap and this spectrum.", "The onsets share the error of HSE06's gap. In our one test on a magnet of a 4d or 5d metal HSE06's gap was about 2 eV wider than the measured one, and in 44 magnetic insulators of 3d metals it missed by 0.7 eV on average.", "The remaining notes are on the crystal's structure and ground state.", "Without a U, the gap in r²SCAN+rVV10 of a compound with moments on an open d shell can be several times too narrow.", "The magnetic orders were compared without spin–orbit coupling, which is strong on Ta, and can change which is lowest.", "r²SCAN+rVV10 can choose the wrong magnetic order, or give one to a crystal that really has none."], "caution": "Some of these results are doubtful; see the notes after them.", "structure": {"cell": {"a": 6.822, "c": 12.682}, "sites": [["K", "2b", 0, 0, 0], ["Na", "2c", "1/3", "2/3", 0.25], ["Ta", "2d", "2/3", "1/3", 0.25], ["Cl", "12i", 0.0383, 0.3869, 0.6388]], "relaxed_in": "r²SCAN+rVV10", "starting_structure": "a calculated one from the Alexandria database"}, "values": {"refractive_index_at_long_wavelengths": 1.75, "electronic_permittivity": 3.07, "refractive_index_at_589_nm": 1.71, "birefringence_at_long_wavelengths": 0.033, "birefringence_at_589_nm": 0.044, "abbe_number": null, "onset_of_direct_absorption_at_1_per_μm_eV": 1.53, "onset_above_band_gap_eV": 0.14, "onset_of_direct_absorption_at_10_per_μm_eV": 5.08, "direct_absorption_at_589_nm_per_μm": 0, "efficiency_of_an_ideal_solar_cell_0.5_μm_thick_by_direct_absorption_percent": 9.4}, "ground_state": {"method": "r²SCAN+rVV10", "program": "dft", "energy_above_hull_meV_per_atom": 68, "magnetic_order": "ferromagnetic", "kind_of_order_is_decided_in_this_method": false}, "notes_on_the_results": {"notes": ["Every transition is moved up by 1.00 eV, which makes the least direct gap 1.41 eV, as in HSE06. The band gap in HSE06 is 1.39 eV, and without phonons nothing is absorbed between the two.", "The transition across r²SCAN+rVV10's least direct gap, at M, is forbidden or nearly so: its Kane energy 2|p|²/m is under 0.01 eV. No transition at that point up to 3.0 eV higher has a mean Kane energy of 1 eV.", "The polarisations' onsets lie close together: their spread, from where one reaches 1 per μm to where all do, is 0.03 eV.", "Up to 8 eV, the mean ε₂, smoothed by 0.1 eV, has peaks of 0.87 at 1.7 eV, 3.7 at 5.7 eV and 1.4 at 6.5 eV.", "The mean index rises by 0.1248 from 656 to 486 nm, for an Abbe number of 5.7, which doesn't count, since the crystal absorbs at or near those wavelengths.", "Sunlight (AM1.5G) offers 33.4 mA/cm² above the band gap of 1.39 eV, of which a film 500 nm thick on a mirror, with no reflection at its front, absorbs 9.6. With only the radiative loss of a perfect absorber with that gap, a film's efficiency would be 9.4%. That is as uncertain as the absorption near the edge.", "The shift exceeds the gap that it corrects, so the strength of the absorption near the edge is uncertain. Where that absorption is strong, the index is uncertain too, even at long wavelengths. In a magnet one shift for all transitions is crude, and those within an ion's own shell, which colour many such crystals, are missing. Its magnetic order, with its orbitals, has less symmetry than the given structure, and so adds to any difference between polarisations. Domains, or warmth, would average that part out.", "The order of its spins splits polarisations that the given structure makes alike, so the spread of the onsets is unsure, and the birefringence may owe something to that order.", "The remaining notes are on the crystal's structure and ground state.", "The magnetic order is undecided, since the lowest states are too close to rank with confidence.", "A distortion to a lower symmetry strains the crystal by up to 0.5% and shifts atoms by up to 0.03 Å, which is averaged out in the structure that is given."]}, "run_times": {"this_property": ["HSE06 single point with band energies (18 atoms, 18 k-points, bands at 4 k-points, spin-polarised): 54 s on 16 vCPUs (Intel Xeon).", "r²SCAN+rVV10 single point with independent-particle optics (18 atoms, 75 k-points, 175 bands, k·p interpolation between the k-points, spin-polarised): 1.8 min on 16 vCPUs (Intel Xeon).", "r²SCAN+rVV10 single point with independent-particle optics (18 atoms, 75 k-points, 1 k-point for the optics, 34 empty bands, spin-polarised): 65 s on 16 vCPUs (Intel Xeon).", "Together these used 61 vCPU-minutes."]}}